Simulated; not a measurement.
{"formula": "LaMg2TaN4", "space_group": "Pmn2_1", "property": "elastic stiffness", "method": {"name": "r²SCAN, from the stresses under strains of about 1% with the atoms relaxed, at 0 K", "program": "dft", "known_error": "In our tests of r²SCAN on semiconductors and insulators without moments, the bulk modulus was typically 6% from the measured one (167 crystals), and the shear modulus 4%, mostly too high (57)."}, "notes": ["The constants are the independent ones, in Voigt's notation, with x along a and y in the plane of a and b.", "The first three moduli are a polycrystal's, as Hill's means of Reuss's and Voigt's bounds, and they give the sound speeds and the Debye temperature. The hydrostatic bulk modulus is a single crystal's, in the limit of zero pressure. The minimum conductivity is Cahill's estimate of what vibrations alone would carry in the same solid fully disordered, at high temperature, and isn't the crystal's.", "An elastically stable crystal can still have unstable vibrations.", "The values leave out spin–orbit coupling.", "The remaining notes are on the crystal's structure and ground state.", "The gap in r²SCAN is typically 20 to 30% too narrow, by our tests."], "structure": {"cell": {"a": 7.399, "b": 5.925, "c": 5.478}, "sites": [["La", "2a", 0, 0.1785, 0], ["Mg", "4b", 0.2493, 0.3316, 0.4849], ["Ta", "2a", 0, 0.8061, 0.4801], ["N", "2a", 0, 0.1348, 0.5342], ["N", "2a", 0, 0.7853, 0.1264], ["N", "4b", 0.2159, 0.6612, 0.6066]], "relaxed_in": "r²SCAN", "starting_structure": "a calculated one from the Alexandria database"}, "values": {"bulk_modulus_GPa": 116, "shear_modulus_GPa": 44.0, "young_modulus_GPa": 117, "poisson_ratio": 0.33, "elastically_stable": true, "elastic_constants_GPa": {"C11": 200, "C12": 110, "C13": 108, "C22": 133, "C23": 73.6, "C33": 170, "C44": 41.9, "C55": 63.5, "C66": 55.9}, "density_g_per_cm3": 5.87, "hydrostatic_bulk_modulus_GPa": 110, "bulk_modulus_bounds_GPa": [110, 121], "shear_modulus_bounds_GPa": [41.6, 46.3], "universal_anisotropy_index": 0.66, "bulk_over_shear_modulus": 2.63, "young_moduli_along_x_y_z_GPa": [91.7, 70.2, 109], "linear_compressibilities_along_x_y_z_per_TPa": [0.08, 5.58, 3.41], "longitudinal_sound_speed_km_per_s": 5.45, "transverse_sound_speed_km_per_s": 2.74, "mean_sound_speed_km_per_s": 3.07, "debye_temperature_K": 370, "minimum_lattice_thermal_conductivity_W_per_m_K": 1.0}, "ground_state": {"method": "r²SCAN", "program": "dft", "energy_above_hull_meV_per_atom": 15, "magnetic_order": "none"}, "run_times": {"this_property": ["r²SCAN relaxation in a fixed cell for the elastic constants, 7 runs (16 atoms, 72 k-points): from 9 s (3 steps) to 32 s (5 steps) on 16 vCPUs (AMD EPYC), summing to 2.2 min."]}}